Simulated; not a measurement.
{"formula": "CaBi2Ta2O9", "space_group": "Cmc2_1", "property": "point defect", "of": {"defect": "Bi on Ca's site"}, "method": {"name": "DD-RSH-CAM supercell at one k-point, with the atoms held where r²SCAN left them after a search in PBEsol, and corrected for its size", "program": "VASP 6.6.1, with our DFT code for the band gap and the permittivities, and pydefect 0.10.1 for the correction", "known_error": "This sort of defect wasn't checked systematically, but donors' levels deeper than 0.1 eV were 0.4 eV from measured ones on average, and anion vacancies' 0.2 eV."}, "notes": ["Charges from +3 to +1 were calculated, in a supercell of 112 atoms whose images lie 11.0 Å apart. There, at one mean-value k-point, away from Γ, VASP relaxed ten defect structures with PBEsol, and then, with r²SCAN, the best at each charge that the defect held. A relaxation stops, often at its first step in the second functional, once it is predicted to gain under 4 meV more in the first or 8 meV in the second, and that gain is counted. One that runs out of steps may have up to 50 meV left. The size correction (after Kumagai and Oba) uses a static permittivity of 55 to 68 by axis.", "Only the nearest neighbours are listed, so longer bonds may be left out.", "The remaining notes are on the crystal's structure and ground state.", "With spin–orbit coupling a gap in r²SCAN is usually too narrow, so it needn't be nearer the real one than the gap without."], "caution": "Some of these results are doubtful; see the notes after them.", "structure": {"cell": {"a": 25.101, "b": 5.435, "c": 5.491}, "sites": [["Ca", "4a", 0, 0.2447, 0], ["Bi", "8b", 0.1989, 0.2213, 0.0418], ["Ta", "8b", 0.0815, 0.2525, 0.4659], ["O", "4a", 0, 0.3274, 0.4297], ["O", "8b", 0.0615, 0.0371, 0.7342], ["O", "8b", 0.0858, 0.4483, 0.1515], ["O", "8b", 0.1543, 0.1722, 0.4522], ["O", "8b", 0.251, 0.484, 0.2635]], "relaxed_in": "r²SCAN", "starting_structure": "a measured one from the Crystallography Open Database"}, "values": {"host_band_gap_eV": 5.0, "stable_charges": [1, 0], "further_charges_may_be_stable": true, "transition_levels": [{"charges": "+1/0", "above_valence_band_eV": 4.79, "below_conduction_band_eV": 0.21}]}, "ground_state": {"method": "r²SCAN", "program": "our DFT code", "energy_above_hull_meV_per_atom": 0, "magnetic_order": "none"}, "notes_on_the_results": {"notes": ["VASP then ran DD-RSH-CAM on two of the defect's structures and on the perfect cell, with the atoms held. Those are the states that were stable in r²SCAN or might become so, and the hybrid hasn't tested any other charge. The valence-band top is the perfect cell's highest level, moved by r²SCAN's step from its k-point to the true top, and the gap of 5.0 eV is DD-RSH-CAM's by our DFT code. These values leave out spin–orbit coupling, which narrows the ground state's gap by 0.15 eV. DD-RSH-CAM's share of exact exchange falls from 100% at short range to 19% at long range, which is the inverse of the crystal's electronic permittivity, and is half way between at 0.3 Å. Where a band edge is made of d levels whose shell isn't full, DD-RSH-CAM's gap can be far too wide: by 1 to 3 eV in the monoxides from MnO to NiO (Liu et al., 2020, J. Phys.: Condens. Matter 32, 015502). In our tests it is 0.7 eV too wide in TiO₂, whose shell is empty, and in LiCoO₂, whose cobalt has no moment, it is 6.5 eV where HSE06 gives 4.2.", "As the Fermi level rises through the gap, the defect's charge goes from +1 to 0. (+1/0) lies 4.79 eV above the valence-band top and 0.21 eV below the conduction-band bottom. No negative state was found to be stable in the gap (but no starting structure put a second electron into the first one's distortion).", "Counting from the valence-band top, the study from r²SCAN's energies, in HSE06's gap of 4.3 eV, has (+1/0) at 4.16 eV. That puts (+1/0) 0.09 eV below HSE06's conduction-band bottom. That study's energy at a charge of 0 isn't plain r²SCAN's, whose self-interaction tends to spread a carrier. The trapped electron's energy is taken from its orbital, as calculated in the same structure without that carrier. Not all of that study's levels are settled.", "At a charge of +1, it has 8 O at 2.31 to 2.53 Å, where Ca had 8 O at 2.36 to 2.56 Å. At a charge of 0, with one unpaired electron and 43% of the atoms' spin on one Ta, it has 8 O at 2.31 to 2.58 Å, where Ca had 8 O at 2.36 to 2.56 Å.", "At a charge of 0, DD-RSH-CAM leaves a force of 1.0 eV/Å, net of any in the perfect cell, on an atom, so that state might gain up to some tenths of an eV by relaxing.", "No run was made at a negative charge, since the search stops where PBEsol shows no level of the defect's own for more electrons, so such a state isn't ruled out.", "The remaining notes are on the crystal's structure and ground state.", "Learned potentials relaxed some other structures of this formula and put them higher, and DFT didn't calculate them, so one may still be lower.", "Without spin–orbit coupling, a wide gap in r²SCAN of an oxide of Bi is typically within about 10% of the measured edge of absorption."]}, "run_times": {"this_property": ["Our DFT code, r²SCAN DFPT permittivity and Born charges with their ground state (28 atoms, 36 k-points, further k-points of its own for the field's response): 3.2 min on 4 vCPUs (Intel Xeon Platinum 8488C).", "Our DFT code, RPA@r²SCAN dielectric matrix at one q-point with its ground state (28 atoms, 4 k-points, 1,562 empty bands, 150 eV screening cutoff): 82 s on 16 vCPUs (AMD EPYC).", "Our DFT code, DD-RSH-CAM single point (28 atoms, 20 k-points): 2.2 min on 16 vCPUs (AMD EPYC).", "Our DFT code, DD-RSH-CAM's screened stand-in single point with band energies (28 atoms, 20 k-points, bands at 2 k-points): 2.9 min on 16 vCPUs (AMD EPYC).", "Our DFT code, r²SCAN single point (28 atoms, 36 k-points): 22 s on 4 vCPUs (AMD EPYC).", "Our DFT code, HSE06 single point with band energies (28 atoms, 20 k-points, bands at 2 k-points): 2.3 min on 16 vCPUs (AMD EPYC).", "Our DFT code, r²SCAN single point with band energies (28 atoms, 72 k-points, bands at 4 k-points): 21 s on 16 vCPUs (AMD EPYC).", "Our DFT code, r²SCAN DFPT Γ-point phonons, permittivity and Born charges with their ground state (28 atoms, 36 k-points, further k-points of its own for the field's response): 5.5 min on 4 vCPUs (Intel Xeon 6975P-C).", "Our DFT code, r²SCAN DFPT Γ-point phonons with their ground state (28 atoms, 100 k-points): 2.7 min on 16 vCPUs (AMD EPYC).", "pydefect, finite-size charge corrections, 19 runs: 2 to 3 s each on 4 vCPUs (AMD EPYC), summing to 46 s.", "Its runs, timed or not, include those on the perfect crystal, and the semilocal search for the defect's structures."]}}